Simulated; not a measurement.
{"formula": "Y3Al5O12", "space_group": "Ia-3d", "property": "electronic permittivity and Born charges", "method": {"name": "HSE06 perturbation theory, with the ions held, on the structure from r²SCAN", "program": "dft", "known_error": "In our tests of HSE06 on 19 crystals without moments, the electronic permittivity was typically 2% from the measured one, and at worst 35% too low."}, "notes": ["The indices and the reflectance, at normal incidence, hold well below the gap and above the vibrations, and the polarisability is by Clausius and Mossotti's relation.", "Tensors have x along a and y in the plane of a and b, and a Born tensor is that of the atom at its site's listed position, with a row for each direction of the field. An element's sites are numbered in the structure's order.", "The structure's stability wasn't tested in HSE06.", "The remaining notes are on the crystal's structure and ground state.", "The gap in r²SCAN is typically 20 to 30% too narrow, by our tests."], "values": {"electronic_permittivity": 3.3, "refractive_index": 1.82, "principal_refractive_indices": [1.816, 1.816, 1.816], "birefringence": 0.0, "reflectance_below_the_gap": 0.084, "electronic_polarisability_Å3_per_formula_unit": 22.4, "electronic_permittivity_tensor": [[3.3, 0, 0], [0, 3.3, 0], [0, 0, 3.3]], "born_charges_e": [{"site": "Y", "mean": 3.65, "tensor": [[3.78, 0, 0], [0, 3.58, -0.16], [0, -0.16, 3.58]]}, {"site": "Al1", "mean": 3.03, "tensor": [[3.03, 0.11, 0.22], [0.22, 3.03, 0.11], [0.11, 0.22, 3.03]]}, {"site": "Al2", "mean": 2.69, "tensor": [[3.02, 0, 0], [0, 2.52, 0.07], [0, -0.07, 2.52]]}, {"site": "O", "mean": -2.09, "tensor": [[-2.08, 0, -0.02], [0.03, -2.0, 0.18], [-0.02, 0.1, -2.19]]}]}, "measured": ["The measured refractive index is 1.804, for light of 2,000 nm, by minimum deviation in a prism, on a single crystal (Bond, Journal of Applied Physics, 1965).", "An index that is measured with visible or near-infrared light lies above its long-wavelength limit, and the more so the nearer the light is to the gap.", "Measured: electronic permittivity 3.5 (garnet).", "Measured: refractive index 1.829 (garnet).", "Measured: refractive index 1.833 (garnet, single crystal, at 589 nm).", "Measured: refractive index 1.82 (garnet, cubic, at 1064 nm)."], "structure": {"cell": {"a": 12.01}, "sites": [["Y", "24c", 0.125, 0, 0.25], ["Al", "16a", 0, 0, 0], ["Al", "24d", 0.375, 0, 0.25], ["O", "96h", 0.0307, 0.0504, 0.6489]], "relaxed_in": "r²SCAN", "starting_structure": "a measured one from the Crystallography Open Database"}, "ground_state": {"method": "r²SCAN", "program": "dft", "energy_above_hull_meV_per_atom": 0, "magnetic_order": "none"}, "run_times": {"this_property": ["HSE06 single point (80 atoms, 2×2×2 k-mesh): 3.1 min on 16 vCPUs (Intel Xeon).", "HSE06 DFPT permittivity and Born charges with their ground state (80 atoms, 2×2×2 k-mesh): 21 min on 16 vCPUs (Intel Xeon).", "Together these used 6.4 vCPU-hours."]}}